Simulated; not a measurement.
{"material": "HfO2 with Si on 3.12% of the cation sites and Ti on 3.12% of the cation sites, stress-free", "wanted": "its permittivity, stiffness and piezoelectric constants", "series": ["Fluorite oxides with 1 Si on cation sites and 1 Ti on cation sites, in a cell of 32 formula units, stress-free: the host changes", "HfO2 with 1 Si on cation sites and 1 X on cation sites, in a cell of 32 formula units, stress-free: the element X changes", "HfO2 with n Si on cation sites and n Ti on cation sites, in a cell of 32 formula units, stress-free: the number n changes"], "method": "Plane-wave PAW DFT in our DFT code, at 0 K, in a neutral periodic cell of 32 formula units, Hf30SiTiO64, with a smooth cutoff centred at 570 eV (510 in HSE06). Structures were searched with the learned potential PET-MAD, and relaxed on the forces of r²SCAN+rVV10. The cations are in one fixed quasi-random arrangement. The search for the tetragonal phase leans against forms in which Hf and Zr lose their eighth bond, so such a form can lie lower. The cell's edges are relaxed and its angles held, but for the monoclinic one. Values in r²SCAN, PBEsol, LDA and HSE06 are each relaxed again in that functional, on its own lattice. Gaps are between the last filled and the first empty level on four k-points that include Γ, after a search for lower electronic states. Optical permittivities and Born charges are by perturbation theory, on k-points that our DFT code refines. The ions' harmonic response, the stiffness and the Berry phases are by finite differences on the k-point (¼, ¼, ¼), and in HSE06 on those four points.", "definitions": "Permittivities are relative and at fixed strain, stiffnesses are at fixed field, and piezoelectric constants are the proper ones. All are those of one domain, with no part from moving walls, hopping defects or a change of phase. Axes 1, 2 and 3 are x, y and z, which lie along or near each cell's a, b and c. In the polar phase a is the long axis, and c points along the polarisation as counted from the fluorite structure. The tetragonal phase has a cell like the fluorite's, and its fourfold axis is that of its largest shift, which is usually a. d33f is along c, with the plane across it clamped. A mean is a third of the trace. The effective polar frequency is that at which one vibration with all the Born charges' strength would give the ions' part of the permittivity. The shifts are means along axis 3, for a field or a strain along it, and linearity is tested only there. Coordinations are Hoppe's effective ones.", "known_errors": ["Mean errors of r²SCAN+rVV10 against measurements at room temperature, with marks that were set beforehand: monoclinic and polar fluorites' static permittivity, 17% on 4 values (mark 25%); bulk yttria-stabilised zirconia's static permittivity, 21% on 4 values (mark 20%) and 44% on 1 change with doping, which misses; doped tetragonal and cubic films' static permittivity, 41% on 6 values (mark 25%), which misses; yttria-stabilised zirconia's optical permittivity, 9% on 1 value (mark 10%).", "For HfO2 and its alloys alone, the sizes were off by these amounts: static permittivity −31 to +145% (8 values).", "For ZrO2 and its alloys alone, the sizes were off by these amounts: static permittivity −11 to +27% (6 values); optical permittivity +9% (1 value).", "Laboratories differ by up to about half on these permittivities. Stiffnesses, piezoelectric constants, strained films and uncompensated vacancies weren't checked against measurements.", "Against denser k-meshes, in one or two doped cells, the semilocal permittivities, stiffnesses and e33 moved by 0.2% at most, and the shears' e by under 2%, but the one k-point splits tetragonal HfO2's two equal principal values by up to 6%.", "In 16 polar cells VASP, along our DFT code's patterns of shifts, differed on average by 2.9% in the ions' part of ε33, 3.7% in e33 and 0.6% in C33.", "In 3 doped hafnias, the standard deviation between two or three quasi-random arrangements was 0 to 2% in the monoclinic phase's mean static permittivity, 1 to 5% in the polar one's, 18 to 39% in the tetragonal one's and 7 to 43% in e33.", "In 5 doped zirconias, the standard deviation between two or three quasi-random arrangements was 0 to 1% in the monoclinic phase's mean static permittivity, 1 to 10% in the polar one's, 2 to 7% in the tetragonal one's and 3 to 32% in e33."], "doubts": ["Some of these results are doubtful; see the notes after them."], "phases": {"polar orthorhombic (Pca2₁)": {"mean_static_permittivity": {"r²SCAN+rVV10": 23.7, "r²SCAN": 24.2, "PBEsol": 25.9, "LDA": 24.3, "HSE06": 23.4}, "static_permittivity_11_22_33": {"r²SCAN+rVV10": [19.7, 26.3, 25.2], "r²SCAN": [19.9, 26.5, 26.1], "PBEsol": [21.4, 29.7, 26.6], "LDA": [20.4, 28.1, 24.5], "HSE06": [19.2, 25.3, 25.6]}, "mean_optical_permittivity": {"r²SCAN+rVV10": 4.75, "r²SCAN": 4.72, "PBEsol": 5.17, "LDA": 5.2, "HSE06": 4.42}, "e33_C_per_m2": {"r²SCAN+rVV10": -1.79, "r²SCAN": -1.76, "PBEsol": -1.68, "LDA": -1.64, "HSE06": -1.82}, "e31_C_per_m2": {"r²SCAN+rVV10": -2.76, "r²SCAN": -2.99, "PBEsol": -2.67, "LDA": -2.14, "HSE06": -3.01}, "e32_C_per_m2": {"r²SCAN+rVV10": -1.89, "r²SCAN": -1.82, "PBEsol": -1.8, "LDA": -1.71, "HSE06": -1.73}, "e15_C_per_m2": {"r²SCAN+rVV10": -0.58, "r²SCAN": -0.64, "PBEsol": -0.6, "LDA": -0.45, "HSE06": -0.67}, "e24_C_per_m2": {"r²SCAN+rVV10": 0.77, "r²SCAN": 0.67, "PBEsol": 0.96, "LDA": 1.03, "HSE06": 0.56}, "d33_pm_per_V": {"r²SCAN+rVV10": -2.5, "r²SCAN": -2.4, "PBEsol": -2.2, "LDA": -2.2, "HSE06": -2.9}, "d31_pm_per_V": {"r²SCAN+rVV10": -7.7, "r²SCAN": -9.6, "PBEsol": -7.8, "LDA": -4.5, "HSE06": -10.2}, "d32_pm_per_V": {"r²SCAN+rVV10": -2.0, "r²SCAN": -1.3, "PBEsol": -2.1, "LDA": -2.1, "HSE06": -0.7}, "d15_pm_per_V": {"r²SCAN+rVV10": -8.3, "r²SCAN": -10.5, "PBEsol": -9.3, "LDA": -5.5, "HSE06": -12.1}, "d24_pm_per_V": {"r²SCAN+rVV10": 8.5, "r²SCAN": 7.4, "PBEsol": 12.1, "LDA": 12.3, "HSE06": 6.1}, "d33f_pm_per_V": {"r²SCAN+rVV10": -4.67, "r²SCAN": -4.61, "PBEsol": -4.53, "LDA": -4.11, "HSE06": -4.75}, "C11_C22_C33_GPa": {"r²SCAN+rVV10": [316, 385, 392], "r²SCAN": [287, 388, 390], "PBEsol": [303, 363, 374], "LDA": [362, 389, 396], "HSE06": [273, 394, 389]}, "C23_C13_C12_GPa": {"r²SCAN+rVV10": [124, 87, 112], "r²SCAN": [126, 75, 107], "PBEsol": [119, 87, 107], "LDA": [134, 114, 134], "HSE06": [126, 66, 106]}, "C44_C55_C66_GPa": {"r²SCAN+rVV10": [89, 73, 120], "r²SCAN": [88, 63, 114], "PBEsol": [81, 68, 111], "LDA": [86, 82, 124], "HSE06": [91, 57, 112]}, "Hill_bulk_and_shear_moduli_GPa": {"r²SCAN+rVV10": [190, 105], "r²SCAN": [182, 99], "PBEsol": [182, 97], "LDA": [211, 107], "HSE06": [178, 97]}, "gap_eV": {"r²SCAN+rVV10": 3.36, "r²SCAN": 3.4, "PBEsol": 2.95, "LDA": 2.92, "HSE06": 4.81}, "lattice_constants_A": {"r²SCAN+rVV10": [5.248, 4.996, 5.024], "r²SCAN": [5.274, 5.009, 5.04], "PBEsol": [5.243, 4.995, 5.022], "LDA": [5.189, 4.954, 4.977], "HSE06": [5.278, 5.011, 5.043]}, "what_explains_them_in_r²SCAN+rVV10": {"volume_per_cation_site_A3": 32.94, "density_g_per_cm3": 10.17, "by_element": {"Si": {"coordination": 4.9, "bond_A": 1.787, "bader_charge_e": 3.29, "mean_born_charge_e": 4.34, "shift_against_O_pm_per_MV_per_cm": 0.34, "shift_against_O_pm_per_percent_of_strain": 0.68}, "Hf": {"coordination": 6.6, "bond_A": 2.122, "bader_charge_e": 2.73, "mean_born_charge_e": 5.21, "shift_against_O_pm_per_MV_per_cm": 0.81, "shift_against_O_pm_per_percent_of_strain": -1.22}, "Ti": {"coordination": 5.8, "bond_A": 1.998, "bader_charge_e": 2.36, "mean_born_charge_e": 5.3, "shift_against_O_pm_per_MV_per_cm": 1.65, "shift_against_O_pm_per_percent_of_strain": -2.43}, "O": {"coordination": 3.2, "bond_A": 2.098, "bader_charge_e": -1.37, "mean_born_charge_e": -2.59}}, "largest_shear_stress_that_the_held_shape_leaves_GPa": 1.1, "anions'_mean_polar_shift_A": 0.252, "effective_polar_frequency_per_cm": 293, "ions'_part_of_the_permittivity_33": {"linear": 20.5, "between fields of ±1 MV/cm": 20.5}, "with_the_ions_clamped": {"e33_C_per_m2": 0.59, "C33_GPa": 462}, "ions'_part_of_e33_C_per_m2": {"linear": -2.39, "between strains of ±0.5%": -2.39}}}, "tetragonal (P4₂/nmc)": {"mean_static_permittivity": {"r²SCAN+rVV10": 35.5, "r²SCAN": 37.3, "PBEsol": 37.2, "LDA": 34.8, "HSE06": 34.6}, "static_permittivity's_principal_values": {"r²SCAN+rVV10": [19.3, 40.6, 46.7], "r²SCAN": [19.3, 44.2, 48.5], "PBEsol": [20.7, 42.0, 48.8], "LDA": [20.7, 38.6, 45.2], "HSE06": [19.3, 40.7, 43.9]}, "mean_optical_permittivity": {"r²SCAN+rVV10": 4.74, "r²SCAN": 4.71, "PBEsol": 5.15, "LDA": 5.18, "HSE06": 4.43}, "Hill_bulk_and_shear_moduli_GPa": {"r²SCAN+rVV10": [213, 46]}, "gap_eV": {"r²SCAN+rVV10": 3.76, "r²SCAN": 3.77, "PBEsol": 3.33, "LDA": 3.3, "HSE06": 5.17}, "lattice_constants_A": {"r²SCAN+rVV10": [5.184, 5.041, 5.04], "r²SCAN": [5.206, 5.052, 5.051], "PBEsol": [5.177, 5.04, 5.041], "LDA": [5.117, 4.999, 5.001], "HSE06": [5.199, 5.054, 5.052]}, "share_of_Hf_and_Zr_with_eight_bonds_of_those_that_vacancies_allow": {"r²SCAN+rVV10": 0.53, "r²SCAN": 0.5, "PBEsol": 0.53, "LDA": 0.6, "HSE06": 0.5}, "what_explains_them_in_r²SCAN+rVV10": {"volume_per_cation_site_A3": 32.93, "density_g_per_cm3": 10.171, "by_element": {"Si": {"coordination": 4.0, "bond_A": 1.666, "bader_charge_e": 3.31, "mean_born_charge_e": 3.87, "shift_against_O_pm_per_MV_per_cm": 0.18}, "Hf": {"coordination": 6.5, "bond_A": 2.126, "bader_charge_e": 2.74, "mean_born_charge_e": 5.24, "shift_against_O_pm_per_MV_per_cm": 1.76}, "Ti": {"coordination": 4.8, "bond_A": 1.92, "bader_charge_e": 2.35, "mean_born_charge_e": 5.12, "shift_against_O_pm_per_MV_per_cm": 1.59}, "O": {"coordination": 3.1, "bond_A": 2.09, "bader_charge_e": -1.37, "mean_born_charge_e": -2.6}}, "largest_shear_stress_that_the_held_shape_leaves_GPa": 1.4, "anions'_mean_tetragonal_shift_along_a_b_c_A": [0.31, 0.01, 0.06], "effective_polar_frequency_per_cm": 229, "ions'_part_of_the_permittivity_33": {"linear": 40.5, "between fields of ±1 MV/cm": 41.3}}}, "monoclinic (P2₁/c)": {"mean_static_permittivity": {"r²SCAN+rVV10": 17.9, "r²SCAN": 18.2, "PBEsol": 19.0, "LDA": 18.2, "HSE06": 17.7}, "static_permittivity's_principal_values": {"r²SCAN+rVV10": [14.8, 18.3, 20.6], "r²SCAN": [15.0, 18.5, 21.1], "PBEsol": [15.9, 19.2, 21.9], "LDA": [15.0, 18.5, 21.1], "HSE06": [14.8, 17.9, 20.4]}, "mean_optical_permittivity": {"r²SCAN+rVV10": 4.6, "r²SCAN": 4.56, "PBEsol": 4.98, "LDA": 5.02, "HSE06": 4.27}, "Hill_bulk_and_shear_moduli_GPa": {"r²SCAN+rVV10": [191, 94]}, "gap_eV": {"r²SCAN+rVV10": 3.4, "r²SCAN": 3.41, "PBEsol": 3.02, "LDA": 3.04, "HSE06": 4.81}, "lattice_constants_A": {"r²SCAN+rVV10": [5.287, 5.077, 5.136], "r²SCAN": [5.315, 5.097, 5.138], "PBEsol": [5.28, 5.077, 5.138], "LDA": [5.22, 5.028, 5.102], "HSE06": [5.318, 5.108, 5.133]}, "what_explains_them_in_r²SCAN+rVV10": {"angles_deg": [90.0, 90.0, 99.2], "volume_per_cation_site_A3": 34.02, "density_g_per_cm3": 9.844, "by_element": {"Si": {"coordination": 4.9, "bond_A": 1.789, "bader_charge_e": 3.28, "mean_born_charge_e": 4.33, "shift_against_O_pm_per_MV_per_cm": 0.56}, "Hf": {"coordination": 6.6, "bond_A": 2.119, "bader_charge_e": 2.72, "mean_born_charge_e": 5.13, "shift_against_O_pm_per_MV_per_cm": 0.5}, "Ti": {"coordination": 5.4, "bond_A": 1.987, "bader_charge_e": 2.35, "mean_born_charge_e": 5.06, "shift_against_O_pm_per_MV_per_cm": 0.92}, "O": {"coordination": 3.3, "bond_A": 2.099, "bader_charge_e": -1.36, "mean_born_charge_e": -2.55}}, "largest_shear_stress_that_the_held_shape_leaves_GPa": 0.7, "effective_polar_frequency_per_cm": 343, "ions'_part_of_the_permittivity_33": {"linear": 13.8, "between fields of ±1 MV/cm": 13.8}}}}, "changes": {"from": "HfO2, stress-free", "the polar phase's mean static permittivity": {"r²SCAN+rVV10": 2.8, "r²SCAN": 2.6, "PBEsol": 3.6, "LDA": 3.2, "HSE06": 2.6, "methods_agree_on_the_sign": "yes"}, "the polar phase's e33, in C/m²": {"r²SCAN+rVV10": -0.39, "r²SCAN": -0.49, "PBEsol": -0.34, "LDA": -0.17, "HSE06": -0.52, "methods_agree_on_the_sign": "yes"}, "the polar phase's d33 with its plane clamped, in pm/V": {"r²SCAN+rVV10": -1.25, "r²SCAN": -1.51, "PBEsol": -1.11, "LDA": -0.47, "HSE06": -1.64, "methods_agree_on_the_sign": "yes"}, "the tetragonal phase's mean static permittivity": {"r²SCAN+rVV10": -44.1, "r²SCAN": -84.8, "PBEsol": -48.2, "LDA": -21.4, "HSE06": -46.7, "methods_agree_on_the_sign": "yes"}, "the monoclinic phase's mean static permittivity": {"r²SCAN+rVV10": 0.6, "r²SCAN": 0.6, "PBEsol": 0.8, "LDA": 0.7, "HSE06": 0.7, "methods_agree_on_the_sign": "yes"}}, "r²SCAN+rVV10_structure_of_the_polar_phase": {"cell_A": [[10.497, 0.0, 0.0], [0.0, 9.992, 0.0], [0.0, 0.0, 10.048]], "fractional_positions": {"Si": "0.9712 0.0111 0.9924", "Hf": "0.9833 0.9906 0.5022; 0.0108 0.7664 0.7622; 0.0216 0.7625 0.2462; 0.9813 0.4906 0.9980; 0.9879 0.4953 0.4997; 0.0112 0.2567 0.7494; 0.0162 0.2539 0.2493; 0.7623 0.9892 0.7519; 0.7745 0.9945 0.2406; 0.7305 0.7468 0.9896; 0.7349 0.7596 0.4976; 0.7696 0.4901 0.2534; 0.7319 0.2614 0.9975; 0.7373 0.2610 0.5040; 0.4884 0.9911 0.9982; 0.4868 0.9901 0.5006; 0.5096 0.7527 0.7453; 0.5205 0.7554 0.2507; 0.4807 0.4857 0.0038; 0.4840 0.4913 0.5014; 0.5155 0.2604 0.7506; 0.5204 0.2578 0.2542; 0.2652 0.9954 0.7526; 0.2731 0.9900 0.2535; 0.2360 0.7563 0.0031; 0.2306 0.7588 0.5057; 0.2613 0.4926 0.7525; 0.2647 0.4883 0.2520; 0.2319 0.2497 0.9995; 0.2340 0.2574 0.5010", "Ti": "0.7729 0.4970 0.7415", "O": "0.8546 0.8525 0.8723; 0.8824 0.8543 0.6230; 0.8662 0.8538 0.3661; 0.9241 0.8905 0.1135; 0.9251 0.5919 0.8212; 0.8150 0.5886 0.5756; 0.9340 0.5917 0.3235; 0.8207 0.5958 0.0786; 0.8561 0.3614 0.8670; 0.8865 0.3597 0.6236; 0.8691 0.3538 0.3743; 0.8848 0.3528 0.1211; 0.9343 0.0868 0.8373; 0.8210 0.0950 0.5821; 0.9340 0.0917 0.3275; 0.8251 0.0903 0.0573; 0.6081 0.8832 0.8707; 0.6341 0.8947 0.6237; 0.6188 0.8952 0.3725; 0.6525 0.8837 0.1207; 0.6805 0.6422 0.8118; 0.5650 0.6632 0.5651; 0.6843 0.6558 0.3231; 0.5665 0.6543 0.0679; 0.6069 0.3864 0.8815; 0.6399 0.3988 0.6335; 0.6187 0.3936 0.3808; 0.6353 0.3943 0.1290; 0.6792 0.1541 0.8239; 0.5688 0.1623 0.5698; 0.6904 0.1597 0.3206; 0.5738 0.1530 0.0783; 0.3577 0.8580 0.8754; 0.3824 0.8566 0.6269; 0.3688 0.8512 0.3775; 0.4022 0.8578 0.1244; 0.4276 0.5903 0.8252; 0.3182 0.5919 0.5757; 0.4341 0.5864 0.3195; 0.3149 0.5873 0.0753; 0.3580 0.3553 0.8774; 0.3840 0.3568 0.6276; 0.3669 0.3546 0.3781; 0.3849 0.3489 0.1278; 0.4324 0.0922 0.8226; 0.3178 0.0890 0.5716; 0.4383 0.0900 0.3241; 0.3195 0.0865 0.0706; 0.0912 0.9058 0.9063; 0.1305 0.8954 0.6394; 0.1172 0.8950 0.3851; 0.1650 0.8664 0.1483; 0.1763 0.6642 0.8234; 0.0651 0.6613 0.5791; 0.1811 0.6525 0.3322; 0.0677 0.6515 0.0734; 0.1087 0.3928 0.8736; 0.1346 0.3935 0.6251; 0.1155 0.3904 0.3748; 0.1339 0.3819 0.1235; 0.1814 0.1626 0.8172; 0.0672 0.1580 0.5727; 0.1846 0.1585 0.3192; 0.0624 0.1325 0.0658"}}, "notes_on_the_results": {"doubts": ["In every method the tetragonal cell has distorted with the cell's own period, and only 50 to 60% of the Hf and Zr that could have eight bonds keep them. That can halve its permittivity."]}, "run_times": ["one phase's search with PET-MAD, and its r²SCAN+rVV10 relaxations in our DFT code, 6 runs (96 atoms): 275 to 874 s each on 8 vCPUs (AMD EPYC, Intel Xeon).", "r²SCAN+rVV10 relaxations and responses to fields and strains, for 3 phases, in our DFT code (96 atoms): 5,995 s on 16 vCPUs (Intel Xeon).", "the phases relaxed again in r²SCAN, in our DFT code, with steps from PET-MAD (96 atoms): 261 s on 8 vCPUs (AMD EPYC).", "r²SCAN relaxations and responses to fields and strains, for 3 phases, in our DFT code (96 atoms): 2,903 s on 16 vCPUs (Intel Xeon 6975P-C).", "the phases relaxed again in PBEsol, in our DFT code, with steps from PET-MAD (96 atoms): 196 s on 8 vCPUs (AMD EPYC).", "PBEsol relaxations and responses to fields and strains, for 3 phases, in our DFT code (96 atoms): 2,371 s on 16 vCPUs (Intel Xeon).", "the phases relaxed again in LDA, in our DFT code, with steps from PET-MAD (96 atoms): 690 s on 8 vCPUs (Intel Xeon).", "LDA relaxations and responses to fields and strains, for 3 phases, in our DFT code (96 atoms): 4,303 s on 16 vCPUs (Intel Xeon).", "HSE06 relaxations and responses to fields and strains, for 3 phases, in our DFT code (96 atoms): 510 s on one H100."]}